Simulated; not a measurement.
{"series": "XPS lines: the O vacancy in a stack of amorphous HfO₂ on amorphous Al₂O₃, by its depth at interface 2, amorphous HfO₂ over amorphous Al₂O₃", "what_changes": "its depth. The atom with the hole differs too, as each member says", "about": "These values are gathered from the members' own records, and the series may have further members that aren't given here. A pair of members is compared in the methods that have both. The methods disagree on it if two put it in opposite orders, each by more than any stated margin, and it's otherwise too close to tell if one is within that margin. Signs are counted likewise. A percentage is null where the mean size is within the margin. Agreement between methods doesn't show that they're right.", "quantities": [{"quantity": "the change that the defect makes in an atom's Al 2p binding energy, in eV, with the defect in charge 0", "methods_and_checks": ["XPS binding energies by ΔSCF in VASP 6.6.1, with plane waves to 420 eV and PAW potentials, in the screened hybrid HSE06, the meta-GGA r²SCAN and the GGA PBEsol, each self-consistent. A binding energy is the total energy with one core electron taken from one atom, less the ground state's, with the atoms held. The valence electrons relax about the hole. The hole is spherical and has no spin, and the other core electrons are frozen, so there are no multiplets, spin–orbit splittings, satellites or widths. The structures were relaxed beforehand in our DFT code's HSE06. The runs have the one k-point (¼, ¼, ¼). The electron leaves the cell, and the hole's periodic images are removed by this study's own solution of Komsa and Pasquarello's model, with the layers' calculated optical permittivities. That leaves a lone hole at its nearest interface, with the thick layer on each side going on for ever, and with any layer of under 8.5 Å between them as it is. No layer has free carriers. The defect has the lowest form that a search found near its site, from starts that were built by rule or proposed by learned potentials. It's named as it was built, and its bonds show what it became. Only a few of the added and near atoms have a hole. Most near ones were picked for a bond to an added atom or for the largest change of their potential in our DFT code, so they aren't typical. Each charge has the spin that a search for lower electronic states found in our DFT code, and keeps it with the hole. Of the charges that stayed at the defect, those given are up to three that HSE06 has lowest as the Fermi level crosses the gap of amorphous HfO₂, with the one at its top, and the neutral one of a bare O vacancy. None under −4 was tried, and those over +4 only for some impurities and added protons. The defect's own images are removed by that model too, with static permittivities, and its cell is lined up with the clean stack at the far atoms. Each binding energy is calculated as a difference from the same line in a gas, and put on an absolute scale by the measured Al 2p at 79.33 eV in Al(C₅H₇O₂)₃ (as given in Schaaf, Lawrence Berkeley Laboratory preprint LBL-4176, 1975, on an old scale that is probably about 0.2 eV low). A shift uses no measured value. The valence edge of amorphous HfO₂ is its bulk's, at the layer's middle in the clean stack, in each functional's own bands, and a crystal's includes spin–orbit coupling. Its distance from this cell's last filled level is our DFT code's, with r²SCAN's for PBEsol. A measurement from the Fermi level is higher by that level's height over the edge. Against measurements, this study's HSE06 values (r²SCAN's at metals) were off on average by 0.32 eV (28.4%) in 55 shifts of atoms at interfaces or defects (with the right sign in 50 of the 51 of 0.3 eV or more), 0.33 eV (12.1%) in 16 shifts between layers (with the right sign in 16 of the 16 of 0.3 eV or more) and 0.42 eV (42% of a typical shift of 1 eV) in 38 lines counted from another element's or from a metal's Fermi level. Our marks are 25% with nine right signs in ten for each of the first two groups, and 0.5 eV for the third. By those, the first misses. Without GeO₂'s values, whose miss led us to change Ge's PAW file, the first group was 0.29 eV (26.6%) off, and the first misses. 49 more measured values have no calculated one. A measured peak's assignment to a bonding is itself often inferred, and some were measured on another shell, as Ga's and Ge's 3d. As a test of the frozen core, HSE06's shifts between gas molecules were set against all-electron ΔSCF in PySCF: Al 2p was, on average over 2 shifts, 0.15 eV (12%) off. Each value is one atom's, in one small model, and atoms of one bonding differ by a few tenths of an eV in a glass. The core is frozen but for the hole."], "members": [{"member": "a vacancy of O (built at O185), 5.1 Å into the amorphous Al₂O₃ from interface 2: Al164, 1.5 Å from the defect's centre, with bonds to three O and one Al", "HSE06": -0.93, "PBEsol": -0.81}, {"member": "a vacancy of O (built at O98), 4.2 Å into the amorphous Al₂O₃ from interface 2: Al154, 1.5 Å from the defect's centre, with bonds to three O and one Al", "r²SCAN": -0.87, "PBEsol": -0.73}, {"member": "a vacancy of O (built at O235), 3.1 Å into the amorphous Al₂O₃ from interface 2: Al151, 1.6 Å from the defect's centre, with bonds to three O and one Al", "HSE06": -0.51, "r²SCAN": -0.55, "PBEsol": -0.44}, {"member": "a vacancy of O (built at O203), 1.9 Å into the amorphous Al₂O₃ from interface 2: Al141, 1.8 Å from the defect's centre, with bonds to four O", "HSE06": -0.71, "r²SCAN": -0.75, "PBEsol": -0.66}, {"member": "a vacancy of O (built at O177), 1.0 Å into the amorphous Al₂O₃ from interface 2: Al170, 1.5 Å from the defect's centre, with bonds to four O", "r²SCAN": -0.81, "PBEsol": -0.71}, {"member": "a vacancy of O (built at O202), 0.5 Å into the amorphous Al₂O₃ from interface 2: Al170, 1.6 Å from the defect's centre, with bonds to three O and one Hf", "HSE06": -1.24, "r²SCAN": -1.28, "PBEsol": -1.12}, {"member": "a vacancy of O (built at O230), 0.3 Å into the amorphous Al₂O₃ from interface 2: Al143, 1.6 Å from the defect's centre, with bonds to four O", "HSE06": -0.7, "r²SCAN": -0.73, "PBEsol": -0.64}, {"member": "a vacancy of O (built at O214), 0.5 Å into the amorphous HfO₂ from interface 2: Al144, 1.8 Å from the defect's centre, with bonds to three O", "HSE06": -1.29, "r²SCAN": -1.34}, {"member": "a vacancy of O (built at O198), 1.7 Å into the amorphous HfO₂ from interface 2: Al144, 1.6 Å from the defect's centre, with bonds to three O and one Hf", "HSE06": -1.32, "r²SCAN": -1.36, "PBEsol": -1.19}]}, {"quantity": "the change that the defect makes in an atom's Al 2p binding energy, in eV, with the defect in charge +2", "methods_and_checks": ["XPS binding energies by ΔSCF in VASP 6.6.1, with plane waves to 420 eV and PAW potentials, in the screened hybrid HSE06, the meta-GGA r²SCAN and the GGA PBEsol, each self-consistent. A binding energy is the total energy with one core electron taken from one atom, less the ground state's, with the atoms held. The valence electrons relax about the hole. The hole is spherical and has no spin, and the other core electrons are frozen, so there are no multiplets, spin–orbit splittings, satellites or widths. The structures were relaxed beforehand in our DFT code's HSE06. The runs have the one k-point (¼, ¼, ¼). The electron leaves the cell, and the hole's periodic images are removed by this study's own solution of Komsa and Pasquarello's model, with the layers' calculated optical permittivities. That leaves a lone hole at its nearest interface, with the thick layer on each side going on for ever, and with any layer of under 8.5 Å between them as it is. No layer has free carriers. The defect has the lowest form that a search found near its site, from starts that were built by rule or proposed by learned potentials. It's named as it was built, and its bonds show what it became. Only a few of the added and near atoms have a hole. Most near ones were picked for a bond to an added atom or for the largest change of their potential in our DFT code, so they aren't typical. Each charge has the spin that a search for lower electronic states found in our DFT code, and keeps it with the hole. Of the charges that stayed at the defect, those given are up to three that HSE06 has lowest as the Fermi level crosses the gap of amorphous HfO₂, with the one at its top, and the neutral one of a bare O vacancy. None under −4 was tried, and those over +4 only for some impurities and added protons. The defect's own images are removed by that model too, with static permittivities, and its cell is lined up with the clean stack at the far atoms. Each binding energy is calculated as a difference from the same line in a gas, and put on an absolute scale by the measured Al 2p at 79.33 eV in Al(C₅H₇O₂)₃ (as given in Schaaf, Lawrence Berkeley Laboratory preprint LBL-4176, 1975, on an old scale that is probably about 0.2 eV low). A shift uses no measured value. The valence edge of amorphous HfO₂ is its bulk's, at the layer's middle in the clean stack, in each functional's own bands, and a crystal's includes spin–orbit coupling. Its distance from this cell's last filled level is our DFT code's, with r²SCAN's for PBEsol. A measurement from the Fermi level is higher by that level's height over the edge. Against measurements, this study's HSE06 values (r²SCAN's at metals) were off on average by 0.32 eV (28.4%) in 55 shifts of atoms at interfaces or defects (with the right sign in 50 of the 51 of 0.3 eV or more), 0.33 eV (12.1%) in 16 shifts between layers (with the right sign in 16 of the 16 of 0.3 eV or more) and 0.42 eV (42% of a typical shift of 1 eV) in 38 lines counted from another element's or from a metal's Fermi level. Our marks are 25% with nine right signs in ten for each of the first two groups, and 0.5 eV for the third. By those, the first misses. Without GeO₂'s values, whose miss led us to change Ge's PAW file, the first group was 0.29 eV (26.6%) off, and the first misses. 49 more measured values have no calculated one. A measured peak's assignment to a bonding is itself often inferred, and some were measured on another shell, as Ga's and Ge's 3d. As a test of the frozen core, HSE06's shifts between gas molecules were set against all-electron ΔSCF in PySCF: Al 2p was, on average over 2 shifts, 0.15 eV (12%) off. Each value is one atom's, in one small model, and atoms of one bonding differ by a few tenths of an eV in a glass. The core is frozen but for the hole."], "members": [{"member": "a vacancy of O (built at O185), 5.1 Å into the amorphous Al₂O₃ from interface 2: Al164, 2.6 Å from the defect's centre, with bonds to four O", "note": "With the defect in charge +2, 6 bonds beyond the defect's own atoms have formed or broken, so the changes include a rearrangement of the stack; in a cell of twice the area, where it may have relaxed to another form, the potential at these atoms differs by up to 0.85 eV in our DFT code's HSE06. Going by the potential at this atom in our DFT code's HSE06, a cell of twice the area would add -0.25 eV to its line.", "HSE06": 1.57, "PBEsol": 1.44}, {"member": "a vacancy of O (built at O98), 4.2 Å into the amorphous Al₂O₃ from interface 2: Al154, 2.7 Å from the defect's centre, with bonds to four O", "note": "With the defect in charge +2, 9 bonds beyond the defect's own atoms have formed or broken, so the changes include a rearrangement of the stack."}, {"member": "a vacancy of O (built at O235), 3.1 Å into the amorphous Al₂O₃ from interface 2: Al151, 2.6 Å from the defect's centre, with bonds to five O", "note": "With the defect in charge +2, the defect has rebonded, and left the site at which it was built; O174 lies 1.6 Å from its own site in the clean stack.", "HSE06": 1.23, "r²SCAN": 1.23, "PBEsol": 1.14}, {"member": "a vacancy of O (built at O203), 1.9 Å into the amorphous Al₂O₃ from interface 2: Al141, 2.2 Å from the defect's centre, with bonds to four O", "note": "With the defect in charge +2, 10 bonds beyond the defect's own atoms have formed or broken, so the changes include a rearrangement of the stack."}, {"member": "a vacancy of O (built at O177), 1.0 Å into the amorphous Al₂O₃ from interface 2: Al170, 1.6 Å from the defect's centre, with bonds to four O", "note": "With the defect in charge +2, 7 bonds beyond the defect's own atoms have formed or broken, so the changes include a rearrangement of the stack."}, {"member": "a vacancy of O (built at O202), 0.5 Å into the amorphous Al₂O₃ from interface 2: Al170, 2.0 Å from the defect's centre, with bonds to four O", "note": "With the defect in charge +2, 5 bonds beyond the defect's own atoms have formed or broken, so the changes include a rearrangement of the stack.", "r²SCAN": 1.0}, {"member": "a vacancy of O (built at O230), 0.3 Å into the amorphous Al₂O₃ from interface 2: Al143, 1.7 Å from the defect's centre, with bonds to five O", "note": "With the defect in charge +2, the defect has rebonded, and left the site at which it was built; O97 lies 1.7 Å from its own site in the clean stack; O42 has moved onto the site of O230; 4 bonds beyond the defect's own atoms have formed or broken, so the changes include a rearrangement of the stack.", "HSE06": 0.59, "r²SCAN": 0.58, "PBEsol": 0.56}, {"member": "a vacancy of O (built at O214), 0.5 Å into the amorphous HfO₂ from interface 2: Al144, 2.7 Å from the defect's centre, with bonds to five O", "note": "With the defect in charge +2, Al144 lies 1.3 Å from its own site in the clean stack; O111 lies 1.4 Å from its own site in the clean stack; 13 bonds beyond the defect's own atoms have formed or broken, so the changes include a rearrangement of the stack."}, {"member": "a vacancy of O (built at O198), 1.7 Å into the amorphous HfO₂ from interface 2: Al144, 1.6 Å from the defect's centre, with bonds to five O", "note": "With the defect in charge +2, 15 bonds beyond the defect's own atoms have formed or broken, so the changes include a rearrangement of the stack."}]}, {"quantity": "the change that the defect makes in an atom's O 1s binding energy, in eV, with the defect in charge +2", "methods_and_checks": ["XPS binding energies by ΔSCF in VASP 6.6.1, with plane waves to 420 eV and PAW potentials, in the screened hybrid HSE06, the meta-GGA r²SCAN and the GGA PBEsol, each self-consistent. A binding energy is the total energy with one core electron taken from one atom, less the ground state's, with the atoms held. The valence electrons relax about the hole. The hole is spherical and has no spin, and the other core electrons are frozen, so there are no multiplets, spin–orbit splittings, satellites or widths. The structures were relaxed beforehand in our DFT code's HSE06. The runs have the one k-point (¼, ¼, ¼). The electron leaves the cell, and the hole's periodic images are removed by this study's own solution of Komsa and Pasquarello's model, with the layers' calculated optical permittivities. That leaves a lone hole at its nearest interface, with the thick layer on each side going on for ever, and with any layer of under 8.5 Å between them as it is. No layer has free carriers. The defect has the lowest form that a search found near its site, from starts that were built by rule or proposed by learned potentials. It's named as it was built, and its bonds show what it became. Only a few of the added and near atoms have a hole. Most near ones were picked for a bond to an added atom or for the largest change of their potential in our DFT code, so they aren't typical. Each charge has the spin that a search for lower electronic states found in our DFT code, and keeps it with the hole. Of the charges that stayed at the defect, those given are up to three that HSE06 has lowest as the Fermi level crosses the gap of amorphous HfO₂, with the one at its top, and the neutral one of a bare O vacancy. None under −4 was tried, and those over +4 only for some impurities and added protons. The defect's own images are removed by that model too, with static permittivities, and its cell is lined up with the clean stack at the far atoms. Each binding energy is calculated as a difference from the same line in a gas, and put on an absolute scale by the measured O 1s at 539.9 eV in H₂O (as given in Huang, J. Chem. Theory Comput., 20, 7990, 2024). A shift uses no measured value. The valence edge of amorphous HfO₂ is its bulk's, at the layer's middle in the clean stack, in each functional's own bands, and a crystal's includes spin–orbit coupling. Its distance from this cell's last filled level is our DFT code's, with r²SCAN's for PBEsol. A measurement from the Fermi level is higher by that level's height over the edge. Against measurements, this study's HSE06 values (r²SCAN's at metals) were off on average by 0.32 eV (28.4%) in 55 shifts of atoms at interfaces or defects (with the right sign in 50 of the 51 of 0.3 eV or more), 0.33 eV (12.1%) in 16 shifts between layers (with the right sign in 16 of the 16 of 0.3 eV or more) and 0.42 eV (42% of a typical shift of 1 eV) in 38 lines counted from another element's or from a metal's Fermi level. Our marks are 25% with nine right signs in ten for each of the first two groups, and 0.5 eV for the third. By those, the first misses. Without GeO₂'s values, whose miss led us to change Ge's PAW file, the first group was 0.29 eV (26.6%) off, and the first misses. 49 more measured values have no calculated one. A measured peak's assignment to a bonding is itself often inferred, and some were measured on another shell, as Ga's and Ge's 3d. Of the shifts in the first two groups, O's 12 were 0.50 eV (32.1%) off. As a test of the frozen core, HSE06's shifts between gas molecules were set against all-electron ΔSCF in PySCF: O 1s was, on average over 15 shifts, 0.02 eV (1%) off. Each value is one atom's, in one small model, and atoms of one bonding differ by a few tenths of an eV in a glass. The core is frozen but for the hole."], "members": [{"member": "a vacancy of O (built at O185), 5.1 Å into the amorphous Al₂O₃ from interface 2: O119, 3.4 Å from the defect's centre, with bonds to three Al", "note": "With the defect in charge +2, 6 bonds beyond the defect's own atoms have formed or broken, so the changes include a rearrangement of the stack; in a cell of twice the area, where it may have relaxed to another form, the potential at these atoms differs by up to 0.85 eV in our DFT code's HSE06. Going by the potential at this atom in our DFT code's HSE06, a cell of twice the area would add -0.85 eV to its line.", "HSE06": 1.76, "r²SCAN": 1.74, "PBEsol": 1.64}, {"member": "a vacancy of O (built at O185), 5.1 Å into the amorphous Al₂O₃ from interface 2: O217, 4.4 Å from the defect's centre, with bonds to four Al", "note": "With the defect in charge +2, 6 bonds beyond the defect's own atoms have formed or broken, so the changes include a rearrangement of the stack; in a cell of twice the area, where it may have relaxed to another form, the potential at these atoms differs by up to 0.85 eV in our DFT code's HSE06. Going by the potential at this atom in our DFT code's HSE06, a cell of twice the area would add -0.17 eV to its line.", "HSE06": 2.13, "r²SCAN": 2.1, "PBEsol": 1.99}, {"member": "a vacancy of O (built at O185), 5.1 Å into the amorphous Al₂O₃ from interface 2: O218, 2.5 Å from the defect's centre, with bonds to three Al", "note": "With the defect in charge +2, 6 bonds beyond the defect's own atoms have formed or broken, so the changes include a rearrangement of the stack; in a cell of twice the area, where it may have relaxed to another form, the potential at these atoms differs by up to 0.85 eV in our DFT code's HSE06. Going by the potential at this atom in our DFT code's HSE06, a cell of twice the area would add -0.13 eV to its line.", "HSE06": 0.6, "r²SCAN": 0.58, "PBEsol": 0.56}, {"member": "a vacancy of O (built at O98), 4.2 Å into the amorphous Al₂O₃ from interface 2: O115, 4.3 Å from the defect's centre, with bonds to three Al", "note": "With the defect in charge +2, 9 bonds beyond the defect's own atoms have formed or broken, so the changes include a rearrangement of the stack."}, {"member": "a vacancy of O (built at O98), 4.2 Å into the amorphous Al₂O₃ from interface 2: O65, 2.0 Å from the defect's centre, with bonds to three Al", "note": "With the defect in charge +2, 9 bonds beyond the defect's own atoms have formed or broken, so the changes include a rearrangement of the stack."}, {"member": "a vacancy of O (built at O235), 3.1 Å into the amorphous Al₂O₃ from interface 2: O112, 2.4 Å from the defect's centre, with bonds to three Al", "note": "With the defect in charge +2, the defect has rebonded, and left the site at which it was built; O174 lies 1.6 Å from its own site in the clean stack.", "HSE06": 1.17, "PBEsol": 1.08}, {"member": "a vacancy of O (built at O235), 3.1 Å into the amorphous Al₂O₃ from interface 2: O174, 1.2 Å from the defect's centre, with bonds to three Al", "note": "With the defect in charge +2, the defect has rebonded, and left the site at which it was built; O174 lies 1.6 Å from its own site in the clean stack.", "HSE06": 1.35, "r²SCAN": 1.34, "PBEsol": 1.26}, {"member": "a vacancy of O (built at O235), 3.1 Å into the amorphous Al₂O₃ from interface 2: O98, 4.4 Å from the defect's centre, with bonds to four Al", "note": "With the defect in charge +2, the defect has rebonded, and left the site at which it was built; O174 lies 1.6 Å from its own site in the clean stack.", "HSE06": 1.34, "r²SCAN": 1.32, "PBEsol": 1.25}, {"member": "a vacancy of O (built at O203), 1.9 Å into the amorphous Al₂O₃ from interface 2: O230, 2.1 Å from the defect's centre, with bonds to two Hf and one Al", "note": "With the defect in charge +2, 10 bonds beyond the defect's own atoms have formed or broken, so the changes include a rearrangement of the stack."}, {"member": "a vacancy of O (built at O203), 1.9 Å into the amorphous Al₂O₃ from interface 2: O235, 1.8 Å from the defect's centre, with bonds to three Al", "note": "With the defect in charge +2, 10 bonds beyond the defect's own atoms have formed or broken, so the changes include a rearrangement of the stack."}, {"member": "a vacancy of O (built at O177), 1.0 Å into the amorphous Al₂O₃ from interface 2: O109, 1.6 Å from the defect's centre, with bonds to two Hf and one Al", "note": "With the defect in charge +2, 7 bonds beyond the defect's own atoms have formed or broken, so the changes include a rearrangement of the stack."}, {"member": "a vacancy of O (built at O177), 1.0 Å into the amorphous Al₂O₃ from interface 2: O61, 4.4 Å from the defect's centre, with bonds to two Hf and one Al", "note": "With the defect in charge +2, 7 bonds beyond the defect's own atoms have formed or broken, so the changes include a rearrangement of the stack.", "r²SCAN": 0.5}, {"member": "a vacancy of O (built at O202), 0.5 Å into the amorphous Al₂O₃ from interface 2: O120, 2.3 Å from the defect's centre, with bonds to two Al and one Hf", "note": "With the defect in charge +2, 5 bonds beyond the defect's own atoms have formed or broken, so the changes include a rearrangement of the stack.", "r²SCAN": 1.49, "PBEsol": 1.37}, {"member": "a vacancy of O (built at O202), 0.5 Å into the amorphous Al₂O₃ from interface 2: O214, 1.5 Å from the defect's centre, with bonds to one Al and one Hf", "note": "With the defect in charge +2, 5 bonds beyond the defect's own atoms have formed or broken, so the changes include a rearrangement of the stack.", "HSE06": -0.11, "r²SCAN": -0.06, "PBEsol": -0.13}, {"member": "a vacancy of O (built at O230), 0.3 Å into the amorphous Al₂O₃ from interface 2: O68, 2.4 Å from the defect's centre, with bonds to three Al and one Hf", "note": "With the defect in charge +2, the defect has rebonded, and left the site at which it was built; O97 lies 1.7 Å from its own site in the clean stack; O42 has moved onto the site of O230; 4 bonds beyond the defect's own atoms have formed or broken, so the changes include a rearrangement of the stack.", "HSE06": 0.74, "r²SCAN": 0.71, "PBEsol": 0.69}, {"member": "a vacancy of O (built at O230), 0.3 Å into the amorphous Al₂O₃ from interface 2: O97, 3.3 Å from the defect's centre, with bonds to three Hf", "note": "With the defect in charge +2, the defect has rebonded, and left the site at which it was built; O97 lies 1.7 Å from its own site in the clean stack; O42 has moved onto the site of O230; 4 bonds beyond the defect's own atoms have formed or broken, so the changes include a rearrangement of the stack.", "HSE06": 1.39, "r²SCAN": 1.36, "PBEsol": 1.25}, {"member": "a vacancy of O (built at O214), 0.5 Å into the amorphous HfO₂ from interface 2: O111, 4.1 Å from the defect's centre, with bonds to three Hf", "note": "With the defect in charge +2, Al144 lies 1.3 Å from its own site in the clean stack; O111 lies 1.4 Å from its own site in the clean stack; 13 bonds beyond the defect's own atoms have formed or broken, so the changes include a rearrangement of the stack.", "HSE06": 1.24, "r²SCAN": 1.19, "PBEsol": 1.14}, {"member": "a vacancy of O (built at O214), 0.5 Å into the amorphous HfO₂ from interface 2: O87, 1.9 Å from the defect's centre, with bonds to four Hf", "note": "With the defect in charge +2, Al144 lies 1.3 Å from its own site in the clean stack; O111 lies 1.4 Å from its own site in the clean stack; 13 bonds beyond the defect's own atoms have formed or broken, so the changes include a rearrangement of the stack.", "r²SCAN": 0.8, "PBEsol": 0.8}, {"member": "a vacancy of O (built at O198), 1.7 Å into the amorphous HfO₂ from interface 2: O111, 5.0 Å from the defect's centre, with bonds to three Hf", "note": "With the defect in charge +2, 15 bonds beyond the defect's own atoms have formed or broken, so the changes include a rearrangement of the stack.", "HSE06": 1.35, "r²SCAN": 1.29, "PBEsol": 1.22}, {"member": "a vacancy of O (built at O198), 1.7 Å into the amorphous HfO₂ from interface 2: O214, 1.6 Å from the defect's centre, with bonds to two Hf and one Al", "note": "With the defect in charge +2, 15 bonds beyond the defect's own atoms have formed or broken, so the changes include a rearrangement of the stack.", "HSE06": 0.34, "r²SCAN": 0.34}, {"member": "a vacancy of O (built at O222), 3.1 Å into the amorphous HfO₂ from interface 2: O198, 2.8 Å from the defect's centre, with bonds to two Hf and one Al", "HSE06": 0.87, "PBEsol": 0.77}, {"member": "a vacancy of O (built at O97), 4.1 Å into the amorphous HfO₂ from interface 2: O42, 1.7 Å from the defect's centre, with bonds to three Hf", "HSE06": 0.7, "r²SCAN": 0.7, "PBEsol": 0.61}, {"member": "a vacancy of O (built at O97), 4.1 Å into the amorphous HfO₂ from interface 2: O53, 4.5 Å from the defect's centre, with bonds to four Hf", "HSE06": 0.39, "r²SCAN": 0.37, "PBEsol": 0.36}, {"member": "a vacancy of O (built at O114), 5.1 Å into the amorphous HfO₂ from interface 2: O43, 2.4 Å from the defect's centre, with bonds to three Hf", "note": "With the defect in charge +2, 6 bonds beyond the defect's own atoms have formed or broken, so the changes include a rearrangement of the stack.", "HSE06": 0.43, "PBEsol": 0.36}, {"member": "a vacancy of O (built at O114), 5.1 Å into the amorphous HfO₂ from interface 2: O51, 4.6 Å from the defect's centre, with bonds to four Hf", "note": "With the defect in charge +2, 6 bonds beyond the defect's own atoms have formed or broken, so the changes include a rearrangement of the stack.", "HSE06": 0.37, "r²SCAN": 0.35}]}, {"quantity": "the change that the defect makes in an atom's O 1s binding energy, in eV, with the defect in charge 0", "methods_and_checks": ["XPS binding energies by ΔSCF in VASP 6.6.1, with plane waves to 420 eV and PAW potentials, in the screened hybrid HSE06, the meta-GGA r²SCAN and the GGA PBEsol, each self-consistent. A binding energy is the total energy with one core electron taken from one atom, less the ground state's, with the atoms held. The valence electrons relax about the hole. The hole is spherical and has no spin, and the other core electrons are frozen, so there are no multiplets, spin–orbit splittings, satellites or widths. The structures were relaxed beforehand in our DFT code's HSE06. The runs have the one k-point (¼, ¼, ¼). The electron leaves the cell, and the hole's periodic images are removed by this study's own solution of Komsa and Pasquarello's model, with the layers' calculated optical permittivities. That leaves a lone hole at its nearest interface, with the thick layer on each side going on for ever, and with any layer of under 8.5 Å between them as it is. No layer has free carriers. The defect has the lowest form that a search found near its site, from starts that were built by rule or proposed by learned potentials. It's named as it was built, and its bonds show what it became. Only a few of the added and near atoms have a hole. Most near ones were picked for a bond to an added atom or for the largest change of their potential in our DFT code, so they aren't typical. Each charge has the spin that a search for lower electronic states found in our DFT code, and keeps it with the hole. Of the charges that stayed at the defect, those given are up to three that HSE06 has lowest as the Fermi level crosses the gap of amorphous HfO₂, with the one at its top, and the neutral one of a bare O vacancy. None under −4 was tried, and those over +4 only for some impurities and added protons. The defect's own images are removed by that model too, with static permittivities, and its cell is lined up with the clean stack at the far atoms. Each binding energy is calculated as a difference from the same line in a gas, and put on an absolute scale by the measured O 1s at 539.9 eV in H₂O (as given in Huang, J. Chem. Theory Comput., 20, 7990, 2024). A shift uses no measured value. The valence edge of amorphous HfO₂ is its bulk's, at the layer's middle in the clean stack, in each functional's own bands, and a crystal's includes spin–orbit coupling. Its distance from this cell's last filled level is our DFT code's, with r²SCAN's for PBEsol. A measurement from the Fermi level is higher by that level's height over the edge. Against measurements, this study's HSE06 values (r²SCAN's at metals) were off on average by 0.32 eV (28.4%) in 55 shifts of atoms at interfaces or defects (with the right sign in 50 of the 51 of 0.3 eV or more), 0.33 eV (12.1%) in 16 shifts between layers (with the right sign in 16 of the 16 of 0.3 eV or more) and 0.42 eV (42% of a typical shift of 1 eV) in 38 lines counted from another element's or from a metal's Fermi level. Our marks are 25% with nine right signs in ten for each of the first two groups, and 0.5 eV for the third. By those, the first misses. Without GeO₂'s values, whose miss led us to change Ge's PAW file, the first group was 0.29 eV (26.6%) off, and the first misses. 49 more measured values have no calculated one. A measured peak's assignment to a bonding is itself often inferred, and some were measured on another shell, as Ga's and Ge's 3d. Of the shifts in the first two groups, O's 12 were 0.50 eV (32.1%) off. As a test of the frozen core, HSE06's shifts between gas molecules were set against all-electron ΔSCF in PySCF: O 1s was, on average over 15 shifts, 0.02 eV (1%) off. Each value is one atom's, in one small model, and atoms of one bonding differ by a few tenths of an eV in a glass. The core is frozen but for the hole."], "members": [{"member": "a vacancy of O (built at O185), 5.1 Å into the amorphous Al₂O₃ from interface 2: O119, 3.4 Å from the defect's centre, with bonds to two Al", "HSE06": -0.05, "r²SCAN": -0.05, "PBEsol": -0.05}, {"member": "a vacancy of O (built at O185), 5.1 Å into the amorphous Al₂O₃ from interface 2: O217, 4.6 Å from the defect's centre, with bonds to three Al", "PBEsol": -0.15}, {"member": "a vacancy of O (built at O185), 5.1 Å into the amorphous Al₂O₃ from interface 2: O218, 2.4 Å from the defect's centre, with bonds to three Al", "HSE06": 0.12, "r²SCAN": 0.1, "PBEsol": 0.1}, {"member": "a vacancy of O (built at O98), 4.2 Å into the amorphous Al₂O₃ from interface 2: O115, 4.4 Å from the defect's centre, with bonds to two Al", "note": "Going by the potential at this atom in our DFT code's HSE06, a cell of twice the area would add -0.14 eV to its line."}, {"member": "a vacancy of O (built at O98), 4.2 Å into the amorphous Al₂O₃ from interface 2: O65, 2.3 Å from the defect's centre, with bonds to three Al", "HSE06": 0.02, "r²SCAN": 0.02, "PBEsol": 0.03}, {"member": "a vacancy of O (built at O235), 3.1 Å into the amorphous Al₂O₃ from interface 2: O112, 2.3 Å from the defect's centre, with bonds to three Al", "HSE06": 0.0, "r²SCAN": 0.0, "PBEsol": 0.01}, {"member": "a vacancy of O (built at O235), 3.1 Å into the amorphous Al₂O₃ from interface 2: O174, 2.5 Å from the defect's centre, with bonds to three Al", "HSE06": 0.08, "r²SCAN": 0.07, "PBEsol": 0.06}, {"member": "a vacancy of O (built at O235), 3.1 Å into the amorphous Al₂O₃ from interface 2: O98, 4.8 Å from the defect's centre, with bonds to three Al", "HSE06": -0.08, "r²SCAN": -0.08, "PBEsol": -0.07}, {"member": "a vacancy of O (built at O203), 1.9 Å into the amorphous Al₂O₃ from interface 2: O230, 2.3 Å from the defect's centre, with bonds to two Hf and one Al", "HSE06": 0.17, "r²SCAN": 0.17, "PBEsol": 0.15}, {"member": "a vacancy of O (built at O203), 1.9 Å into the amorphous Al₂O₃ from interface 2: O235, 2.4 Å from the defect's centre, with bonds to three Al", "PBEsol": 0.23}, {"member": "a vacancy of O (built at O177), 1.0 Å into the amorphous Al₂O₃ from interface 2: O109, 2.3 Å from the defect's centre, with bonds to two Hf and one Al", "HSE06": 0.06, "r²SCAN": 0.09, "PBEsol": 0.1}, {"member": "a vacancy of O (built at O177), 1.0 Å into the amorphous Al₂O₃ from interface 2: O61, 4.9 Å from the defect's centre, with bonds to two Hf and one Al", "HSE06": -0.04, "r²SCAN": -0.04, "PBEsol": -0.03}, {"member": "a vacancy of O (built at O202), 0.5 Å into the amorphous Al₂O₃ from interface 2: O120, 3.1 Å from the defect's centre, with bonds to two Hf and one Al", "PBEsol": -0.22}, {"member": "a vacancy of O (built at O202), 0.5 Å into the amorphous Al₂O₃ from interface 2: O214, 2.2 Å from the defect's centre, with bonds to three Hf and one Al", "HSE06": -0.03, "r²SCAN": -0.01, "PBEsol": -0.02}, {"member": "a vacancy of O (built at O230), 0.3 Å into the amorphous Al₂O₃ from interface 2: O68, 2.4 Å from the defect's centre, with bonds to three Al and one Hf", "HSE06": 0.1, "r²SCAN": 0.1, "PBEsol": 0.1}, {"member": "a vacancy of O (built at O230), 0.3 Å into the amorphous Al₂O₃ from interface 2: O97, 4.9 Å from the defect's centre, with bonds to three Hf", "HSE06": 0.02, "r²SCAN": 0.02, "PBEsol": 0.01}, {"member": "a vacancy of O (built at O214), 0.5 Å into the amorphous HfO₂ from interface 2: O111, 4.8 Å from the defect's centre, with bonds to two Hf", "HSE06": 0.17, "PBEsol": 0.13}, {"member": "a vacancy of O (built at O214), 0.5 Å into the amorphous HfO₂ from interface 2: O87, 2.2 Å from the defect's centre, with bonds to four Hf", "r²SCAN": 0.39, "PBEsol": 0.39}, {"member": "a vacancy of O (built at O198), 1.7 Å into the amorphous HfO₂ from interface 2: O111, 5.7 Å from the defect's centre, with bonds to two Hf", "r²SCAN": 0.15, "PBEsol": 0.13}, {"member": "a vacancy of O (built at O198), 1.7 Å into the amorphous HfO₂ from interface 2: O214, 2.2 Å from the defect's centre, with bonds to three Hf and one Al", "HSE06": 0.0, "r²SCAN": 0.02, "PBEsol": 0.01}, {"member": "a vacancy of O (built at O222), 3.1 Å into the amorphous HfO₂ from interface 2: O198, 2.8 Å from the defect's centre, with bonds to two Hf and one Al", "HSE06": 0.08, "r²SCAN": 0.07, "PBEsol": 0.07}, {"member": "a vacancy of O (built at O97), 4.1 Å into the amorphous HfO₂ from interface 2: O42, 2.1 Å from the defect's centre, with bonds to three Hf", "HSE06": 0.12, "r²SCAN": 0.15}, {"member": "a vacancy of O (built at O97), 4.1 Å into the amorphous HfO₂ from interface 2: O53, 4.7 Å from the defect's centre, with bonds to three Hf", "HSE06": -0.04, "r²SCAN": -0.04, "PBEsol": -0.04}, {"member": "a vacancy of O (built at O114), 5.1 Å into the amorphous HfO₂ from interface 2: O43, 2.6 Å from the defect's centre, with bonds to four Hf", "HSE06": 0.0, "r²SCAN": 0.0, "PBEsol": 0.03}, {"member": "a vacancy of O (built at O114), 5.1 Å into the amorphous HfO₂ from interface 2: O51, 5.1 Å from the defect's centre, with bonds to three Hf", "HSE06": -0.04, "r²SCAN": -0.04, "PBEsol": -0.04}]}, {"quantity": "the change that the defect makes in an atom's Hf 4f binding energy, in eV, with the defect in charge 0", "methods_and_checks": ["XPS binding energies by ΔSCF in VASP 6.6.1, with plane waves to 420 eV and PAW potentials, in the screened hybrid HSE06, the meta-GGA r²SCAN and the GGA PBEsol, each self-consistent. A binding energy is the total energy with one core electron taken from one atom, less the ground state's, with the atoms held. The valence electrons relax about the hole. The hole is spherical and has no spin, and the other core electrons are frozen, so there are no multiplets, spin–orbit splittings, satellites or widths. The structures were relaxed beforehand in our DFT code's HSE06. The runs have the one k-point (¼, ¼, ¼). The electron leaves the cell, and the hole's periodic images are removed by this study's own solution of Komsa and Pasquarello's model, with the layers' calculated optical permittivities. That leaves a lone hole at its nearest interface, with the thick layer on each side going on for ever, and with any layer of under 8.5 Å between them as it is. No layer has free carriers. The defect has the lowest form that a search found near its site, from starts that were built by rule or proposed by learned potentials. It's named as it was built, and its bonds show what it became. Only a few of the added and near atoms have a hole. Most near ones were picked for a bond to an added atom or for the largest change of their potential in our DFT code, so they aren't typical. Each charge has the spin that a search for lower electronic states found in our DFT code, and keeps it with the hole. Of the charges that stayed at the defect, those given are up to three that HSE06 has lowest as the Fermi level crosses the gap of amorphous HfO₂, with the one at its top, and the neutral one of a bare O vacancy. None under −4 was tried, and those over +4 only for some impurities and added protons. The defect's own images are removed by that model too, with static permittivities, and its cell is lined up with the clean stack at the far atoms. Each binding energy is calculated as a difference from the same line in a gas. A shift uses no measured value. The valence edge of amorphous HfO₂ is its bulk's, at the layer's middle in the clean stack, in each functional's own bands, and a crystal's includes spin–orbit coupling. Its distance from this cell's last filled level is our DFT code's, with r²SCAN's for PBEsol. A measurement from the Fermi level is higher by that level's height over the edge. Against measurements, this study's HSE06 values (r²SCAN's at metals) were off on average by 0.32 eV (28.4%) in 55 shifts of atoms at interfaces or defects (with the right sign in 50 of the 51 of 0.3 eV or more), 0.33 eV (12.1%) in 16 shifts between layers (with the right sign in 16 of the 16 of 0.3 eV or more) and 0.42 eV (42% of a typical shift of 1 eV) in 38 lines counted from another element's or from a metal's Fermi level. Our marks are 25% with nine right signs in ten for each of the first two groups, and 0.5 eV for the third. By those, the first misses. Without GeO₂'s values, whose miss led us to change Ge's PAW file, the first group was 0.29 eV (26.6%) off, and the first misses. 49 more measured values have no calculated one. A measured peak's assignment to a bonding is itself often inferred, and some were measured on another shell, as Ga's and Ge's 3d. As a test of the frozen core, HSE06's shifts between gas molecules were set against all-electron ΔSCF in PySCF: Hf 4f was, on average over 3 shifts, 0.29 eV (21%) too large. Each value is one atom's, in one small model, and atoms of one bonding differ by a few tenths of an eV in a glass. The core is frozen but for the hole."], "members": [{"member": "a vacancy of O (built at O203), 1.9 Å into the amorphous Al₂O₃ from interface 2: Hf32, 2.4 Å from the defect's centre, with bonds to five O", "HSE06": -0.4, "r²SCAN": -0.4, "PBEsol": -0.34}, {"member": "a vacancy of O (built at O177), 1.0 Å into the amorphous Al₂O₃ from interface 2: Hf30, 2.0 Å from the defect's centre, with bonds to four O", "HSE06": -0.56, "r²SCAN": -0.54, "PBEsol": -0.44}, {"member": "a vacancy of O (built at O202), 0.5 Å into the amorphous Al₂O₃ from interface 2: Hf38, 1.8 Å from the defect's centre, with bonds to six O and one Al", "HSE06": -0.63, "r²SCAN": -0.61}, {"member": "a vacancy of O (built at O230), 0.3 Å into the amorphous Al₂O₃ from interface 2: Hf32, 2.1 Å from the defect's centre, with bonds to five O", "HSE06": -0.62, "r²SCAN": -0.61, "PBEsol": -0.53}, {"member": "a vacancy of O (built at O214), 0.5 Å into the amorphous HfO₂ from interface 2: Hf38, 1.7 Å from the defect's centre, with bonds to five O", "HSE06": -1.05, "r²SCAN": -1.0}, {"member": "a vacancy of O (built at O198), 1.7 Å into the amorphous HfO₂ from interface 2: Hf10, 2.1 Å from the defect's centre, with bonds to six O", "HSE06": -0.37, "r²SCAN": -0.38}, {"member": "a vacancy of O (built at O222), 3.1 Å into the amorphous HfO₂ from interface 2: Hf28, 1.7 Å from the defect's centre, with bonds to five O and one Hf", "PBEsol": -0.24}, {"member": "a vacancy of O (built at O222), 3.1 Å into the amorphous HfO₂ from interface 2: Hf35, 1.9 Å from the defect's centre, with bonds to five O and one Hf", "HSE06": -0.03, "r²SCAN": -0.02, "PBEsol": 0.12}, {"member": "a vacancy of O (built at O97), 4.1 Å into the amorphous HfO₂ from interface 2: Hf1, 1.9 Å from the defect's centre, with bonds to six O and one Hf", "HSE06": -0.86, "r²SCAN": -0.78, "PBEsol": -0.59}, {"member": "a vacancy of O (built at O97), 4.1 Å into the amorphous HfO₂ from interface 2: Hf32, 3.8 Å from the defect's centre, with bonds to six O", "HSE06": -0.51, "r²SCAN": -0.56, "PBEsol": -0.54}, {"member": "a vacancy of O (built at O114), 5.1 Å into the amorphous HfO₂ from interface 2: Hf1, 2.2 Å from the defect's centre, with bonds to six O", "r²SCAN": -0.45, "PBEsol": -0.35}, {"member": "a vacancy of O (built at O114), 5.1 Å into the amorphous HfO₂ from interface 2: Hf7, 2.6 Å from the defect's centre, with bonds to six O", "HSE06": -0.71, "r²SCAN": -0.68, "PBEsol": -0.58}]}, {"quantity": "the change that the defect makes in an atom's Hf 4f binding energy, in eV, with the defect in charge +2", "methods_and_checks": ["XPS binding energies by ΔSCF in VASP 6.6.1, with plane waves to 420 eV and PAW potentials, in the screened hybrid HSE06, the meta-GGA r²SCAN and the GGA PBEsol, each self-consistent. A binding energy is the total energy with one core electron taken from one atom, less the ground state's, with the atoms held. The valence electrons relax about the hole. The hole is spherical and has no spin, and the other core electrons are frozen, so there are no multiplets, spin–orbit splittings, satellites or widths. The structures were relaxed beforehand in our DFT code's HSE06. The runs have the one k-point (¼, ¼, ¼). The electron leaves the cell, and the hole's periodic images are removed by this study's own solution of Komsa and Pasquarello's model, with the layers' calculated optical permittivities. That leaves a lone hole at its nearest interface, with the thick layer on each side going on for ever, and with any layer of under 8.5 Å between them as it is. No layer has free carriers. The defect has the lowest form that a search found near its site, from starts that were built by rule or proposed by learned potentials. It's named as it was built, and its bonds show what it became. Only a few of the added and near atoms have a hole. Most near ones were picked for a bond to an added atom or for the largest change of their potential in our DFT code, so they aren't typical. Each charge has the spin that a search for lower electronic states found in our DFT code, and keeps it with the hole. Of the charges that stayed at the defect, those given are up to three that HSE06 has lowest as the Fermi level crosses the gap of amorphous HfO₂, with the one at its top, and the neutral one of a bare O vacancy. None under −4 was tried, and those over +4 only for some impurities and added protons. The defect's own images are removed by that model too, with static permittivities, and its cell is lined up with the clean stack at the far atoms. Each binding energy is calculated as a difference from the same line in a gas. A shift uses no measured value. The valence edge of amorphous HfO₂ is its bulk's, at the layer's middle in the clean stack, in each functional's own bands, and a crystal's includes spin–orbit coupling. Its distance from this cell's last filled level is our DFT code's, with r²SCAN's for PBEsol. A measurement from the Fermi level is higher by that level's height over the edge. Against measurements, this study's HSE06 values (r²SCAN's at metals) were off on average by 0.32 eV (28.4%) in 55 shifts of atoms at interfaces or defects (with the right sign in 50 of the 51 of 0.3 eV or more), 0.33 eV (12.1%) in 16 shifts between layers (with the right sign in 16 of the 16 of 0.3 eV or more) and 0.42 eV (42% of a typical shift of 1 eV) in 38 lines counted from another element's or from a metal's Fermi level. Our marks are 25% with nine right signs in ten for each of the first two groups, and 0.5 eV for the third. By those, the first misses. Without GeO₂'s values, whose miss led us to change Ge's PAW file, the first group was 0.29 eV (26.6%) off, and the first misses. 49 more measured values have no calculated one. A measured peak's assignment to a bonding is itself often inferred, and some were measured on another shell, as Ga's and Ge's 3d. As a test of the frozen core, HSE06's shifts between gas molecules were set against all-electron ΔSCF in PySCF: Hf 4f was, on average over 3 shifts, 0.29 eV (21%) too large. Each value is one atom's, in one small model, and atoms of one bonding differ by a few tenths of an eV in a glass. The core is frozen but for the hole."], "members": [{"member": "a vacancy of O (built at O203), 1.9 Å into the amorphous Al₂O₃ from interface 2: Hf32, 2.5 Å from the defect's centre, with bonds to five O", "note": "With the defect in charge +2, 10 bonds beyond the defect's own atoms have formed or broken, so the changes include a rearrangement of the stack.", "HSE06": 0.4, "r²SCAN": 0.38, "PBEsol": 0.37}, {"member": "a vacancy of O (built at O177), 1.0 Å into the amorphous Al₂O₃ from interface 2: Hf30, 2.5 Å from the defect's centre, with bonds to six O", "note": "With the defect in charge +2, 7 bonds beyond the defect's own atoms have formed or broken, so the changes include a rearrangement of the stack.", "HSE06": 0.51, "r²SCAN": 0.5}, {"member": "a vacancy of O (built at O202), 0.5 Å into the amorphous Al₂O₃ from interface 2: Hf38, 2.0 Å from the defect's centre, with bonds to six O", "note": "With the defect in charge +2, 5 bonds beyond the defect's own atoms have formed or broken, so the changes include a rearrangement of the stack.", "HSE06": 0.01, "r²SCAN": 0.01, "PBEsol": -0.01}, {"member": "a vacancy of O (built at O230), 0.3 Å into the amorphous Al₂O₃ from interface 2: Hf32, 2.2 Å from the defect's centre, with bonds to six O", "note": "With the defect in charge +2, the defect has rebonded, and left the site at which it was built; O97 lies 1.7 Å from its own site in the clean stack; O42 has moved onto the site of O230; 4 bonds beyond the defect's own atoms have formed or broken, so the changes include a rearrangement of the stack.", "r²SCAN": 0.81, "PBEsol": 0.77}, {"member": "a vacancy of O (built at O214), 0.5 Å into the amorphous HfO₂ from interface 2: Hf38, 1.7 Å from the defect's centre, with bonds to seven O", "note": "With the defect in charge +2, Al144 lies 1.3 Å from its own site in the clean stack; O111 lies 1.4 Å from its own site in the clean stack; 13 bonds beyond the defect's own atoms have formed or broken, so the changes include a rearrangement of the stack.", "HSE06": 0.2, "r²SCAN": 0.21, "PBEsol": 0.21}, {"member": "a vacancy of O (built at O198), 1.7 Å into the amorphous HfO₂ from interface 2: Hf10, 2.9 Å from the defect's centre, with bonds to seven O", "note": "With the defect in charge +2, 15 bonds beyond the defect's own atoms have formed or broken, so the changes include a rearrangement of the stack."}, {"member": "a vacancy of O (built at O222), 3.1 Å into the amorphous HfO₂ from interface 2: Hf28, 2.3 Å from the defect's centre, with bonds to six O", "HSE06": 0.66, "r²SCAN": 0.62, "PBEsol": 0.58}, {"member": "a vacancy of O (built at O222), 3.1 Å into the amorphous HfO₂ from interface 2: Hf35, 2.3 Å from the defect's centre, with bonds to five O", "HSE06": 1.29, "r²SCAN": 1.21}, {"member": "a vacancy of O (built at O97), 4.1 Å into the amorphous HfO₂ from interface 2: Hf1, 2.3 Å from the defect's centre, with bonds to six O", "HSE06": 0.67, "r²SCAN": 0.64, "PBEsol": 0.6}, {"member": "a vacancy of O (built at O97), 4.1 Å into the amorphous HfO₂ from interface 2: Hf32, 3.6 Å from the defect's centre, with bonds to six O", "PBEsol": 0.81}, {"member": "a vacancy of O (built at O114), 5.1 Å into the amorphous HfO₂ from interface 2: Hf1, 2.4 Å from the defect's centre, with bonds to six O", "note": "With the defect in charge +2, 6 bonds beyond the defect's own atoms have formed or broken, so the changes include a rearrangement of the stack.", "HSE06": 0.5}, {"member": "a vacancy of O (built at O114), 5.1 Å into the amorphous HfO₂ from interface 2: Hf7, 2.7 Å from the defect's centre, with bonds to six O", "note": "With the defect in charge +2, 6 bonds beyond the defect's own atoms have formed or broken, so the changes include a rearrangement of the stack.", "HSE06": 0.3}]}, {"quantity": "the change that the defect makes in an atom's Al 2p binding energy, in eV, with the defect in charge −2", "methods_and_checks": ["XPS binding energies by ΔSCF in VASP 6.6.1, with plane waves to 420 eV and PAW potentials, in the screened hybrid HSE06, the meta-GGA r²SCAN and the GGA PBEsol, each self-consistent. A binding energy is the total energy with one core electron taken from one atom, less the ground state's, with the atoms held. The valence electrons relax about the hole. The hole is spherical and has no spin, and the other core electrons are frozen, so there are no multiplets, spin–orbit splittings, satellites or widths. The structures were relaxed beforehand in our DFT code's HSE06. The runs have the one k-point (¼, ¼, ¼). The electron leaves the cell, and the hole's periodic images are removed by this study's own solution of Komsa and Pasquarello's model, with the layers' calculated optical permittivities. That leaves a lone hole at its nearest interface, with the thick layer on each side going on for ever, and with any layer of under 8.5 Å between them as it is. No layer has free carriers. The defect has the lowest form that a search found near its site, from starts that were built by rule or proposed by learned potentials. It's named as it was built, and its bonds show what it became. Only a few of the added and near atoms have a hole. Most near ones were picked for a bond to an added atom or for the largest change of their potential in our DFT code, so they aren't typical. Each charge has the spin that a search for lower electronic states found in our DFT code, and keeps it with the hole. Of the charges that stayed at the defect, those given are up to three that HSE06 has lowest as the Fermi level crosses the gap of amorphous HfO₂, with the one at its top, and the neutral one of a bare O vacancy. None under −4 was tried, and those over +4 only for some impurities and added protons. The defect's own images are removed by that model too, with static permittivities, and its cell is lined up with the clean stack at the far atoms. Each binding energy is calculated as a difference from the same line in a gas, and put on an absolute scale by the measured Al 2p at 79.33 eV in Al(C₅H₇O₂)₃ (as given in Schaaf, Lawrence Berkeley Laboratory preprint LBL-4176, 1975, on an old scale that is probably about 0.2 eV low). A shift uses no measured value. The valence edge of amorphous HfO₂ is its bulk's, at the layer's middle in the clean stack, in each functional's own bands, and a crystal's includes spin–orbit coupling. Its distance from this cell's last filled level is our DFT code's, with r²SCAN's for PBEsol. A measurement from the Fermi level is higher by that level's height over the edge. Against measurements, this study's HSE06 values (r²SCAN's at metals) were off on average by 0.32 eV (28.4%) in 55 shifts of atoms at interfaces or defects (with the right sign in 50 of the 51 of 0.3 eV or more), 0.33 eV (12.1%) in 16 shifts between layers (with the right sign in 16 of the 16 of 0.3 eV or more) and 0.42 eV (42% of a typical shift of 1 eV) in 38 lines counted from another element's or from a metal's Fermi level. Our marks are 25% with nine right signs in ten for each of the first two groups, and 0.5 eV for the third. By those, the first misses. Without GeO₂'s values, whose miss led us to change Ge's PAW file, the first group was 0.29 eV (26.6%) off, and the first misses. 49 more measured values have no calculated one. A measured peak's assignment to a bonding is itself often inferred, and some were measured on another shell, as Ga's and Ge's 3d. As a test of the frozen core, HSE06's shifts between gas molecules were set against all-electron ΔSCF in PySCF: Al 2p was, on average over 2 shifts, 0.15 eV (12%) off. Each value is one atom's, in one small model, and atoms of one bonding differ by a few tenths of an eV in a glass. The core is frozen but for the hole."], "members": [{"member": "a vacancy of O (built at O202), 0.5 Å into the amorphous Al₂O₃ from interface 2: Al170, 1.5 Å from the defect's centre, with bonds to three O and one Hf", "r²SCAN": -1.45, "PBEsol": -1.25}, {"member": "a vacancy of O (built at O214), 0.5 Å into the amorphous HfO₂ from interface 2: Al144, 1.7 Å from the defect's centre, with bonds to four O", "note": "With the defect in charge −2, 8 bonds beyond the defect's own atoms have formed or broken, so the changes include a rearrangement of the stack.", "HSE06": -1.49, "r²SCAN": -1.49, "PBEsol": -1.32}]}, {"quantity": "the change that the defect makes in an atom's Hf 4f binding energy, in eV, with the defect in charge −2", "methods_and_checks": ["XPS binding energies by ΔSCF in VASP 6.6.1, with plane waves to 420 eV and PAW potentials, in the screened hybrid HSE06, the meta-GGA r²SCAN and the GGA PBEsol, each self-consistent. A binding energy is the total energy with one core electron taken from one atom, less the ground state's, with the atoms held. The valence electrons relax about the hole. The hole is spherical and has no spin, and the other core electrons are frozen, so there are no multiplets, spin–orbit splittings, satellites or widths. The structures were relaxed beforehand in our DFT code's HSE06. The runs have the one k-point (¼, ¼, ¼). The electron leaves the cell, and the hole's periodic images are removed by this study's own solution of Komsa and Pasquarello's model, with the layers' calculated optical permittivities. That leaves a lone hole at its nearest interface, with the thick layer on each side going on for ever, and with any layer of under 8.5 Å between them as it is. No layer has free carriers. The defect has the lowest form that a search found near its site, from starts that were built by rule or proposed by learned potentials. It's named as it was built, and its bonds show what it became. Only a few of the added and near atoms have a hole. Most near ones were picked for a bond to an added atom or for the largest change of their potential in our DFT code, so they aren't typical. Each charge has the spin that a search for lower electronic states found in our DFT code, and keeps it with the hole. Of the charges that stayed at the defect, those given are up to three that HSE06 has lowest as the Fermi level crosses the gap of amorphous HfO₂, with the one at its top, and the neutral one of a bare O vacancy. None under −4 was tried, and those over +4 only for some impurities and added protons. The defect's own images are removed by that model too, with static permittivities, and its cell is lined up with the clean stack at the far atoms. Each binding energy is calculated as a difference from the same line in a gas. A shift uses no measured value. The valence edge of amorphous HfO₂ is its bulk's, at the layer's middle in the clean stack, in each functional's own bands, and a crystal's includes spin–orbit coupling. Its distance from this cell's last filled level is our DFT code's, with r²SCAN's for PBEsol. A measurement from the Fermi level is higher by that level's height over the edge. Against measurements, this study's HSE06 values (r²SCAN's at metals) were off on average by 0.32 eV (28.4%) in 55 shifts of atoms at interfaces or defects (with the right sign in 50 of the 51 of 0.3 eV or more), 0.33 eV (12.1%) in 16 shifts between layers (with the right sign in 16 of the 16 of 0.3 eV or more) and 0.42 eV (42% of a typical shift of 1 eV) in 38 lines counted from another element's or from a metal's Fermi level. Our marks are 25% with nine right signs in ten for each of the first two groups, and 0.5 eV for the third. By those, the first misses. Without GeO₂'s values, whose miss led us to change Ge's PAW file, the first group was 0.29 eV (26.6%) off, and the first misses. 49 more measured values have no calculated one. A measured peak's assignment to a bonding is itself often inferred, and some were measured on another shell, as Ga's and Ge's 3d. As a test of the frozen core, HSE06's shifts between gas molecules were set against all-electron ΔSCF in PySCF: Hf 4f was, on average over 3 shifts, 0.29 eV (21%) too large. Each value is one atom's, in one small model, and atoms of one bonding differ by a few tenths of an eV in a glass. The core is frozen but for the hole."], "members": [{"member": "a vacancy of O (built at O202), 0.5 Å into the amorphous Al₂O₃ from interface 2: Hf38, 2.1 Å from the defect's centre, with bonds to six O and one Al", "HSE06": -2.11, "r²SCAN": -1.95, "PBEsol": -1.64}, {"member": "a vacancy of O (built at O214), 0.5 Å into the amorphous HfO₂ from interface 2: Hf38, 1.8 Å from the defect's centre, with bonds to five O", "note": "With the defect in charge −2, 8 bonds beyond the defect's own atoms have formed or broken, so the changes include a rearrangement of the stack.", "HSE06": -1.88, "r²SCAN": -1.79, "PBEsol": -1.55}, {"member": "a vacancy of O (built at O114), 5.1 Å into the amorphous HfO₂ from interface 2: Hf7, 2.5 Å from the defect's centre, with bonds to six O", "note": "With the defect in charge −2, 6 bonds beyond the defect's own atoms have formed or broken, so the changes include a rearrangement of the stack.", "HSE06": -2.19, "r²SCAN": -2.04, "PBEsol": -1.69}], "agreement": {"margin": 0.1, "all methods": {"on_each_member's_sign": {"agree": 3, "disagree": 0}, "on_each_pair's_order": {"agree": 1, "disagree": 0, "too_close_to_tell": 2}}, "r²SCAN against HSE06": {"on_each_member's_sign": {"agree": 3, "disagree": 0}, "on_each_pair's_order": {"agree": 2, "disagree": 0, "too_close_to_tell": 1}, "mean_difference": 0.133, "mean_absolute_difference_as_percent_of_the_mean_size": 6.5, "mean_absolute_difference_in_changes_between_members_as_percent_of_their_mean_size": 22.6}, "PBEsol against HSE06": {"on_each_member's_sign": {"agree": 3, "disagree": 0}, "on_each_pair's_order": {"agree": 1, "disagree": 0, "too_close_to_tell": 2}, "mean_difference": 0.433, "mean_absolute_difference_as_percent_of_the_mean_size": 21.0, "mean_absolute_difference_in_changes_between_members_as_percent_of_their_mean_size": 54.8}}}, {"quantity": "the change that the defect makes in an atom's O 1s binding energy, in eV, with the defect in charge −2", "methods_and_checks": ["XPS binding energies by ΔSCF in VASP 6.6.1, with plane waves to 420 eV and PAW potentials, in the screened hybrid HSE06, the meta-GGA r²SCAN and the GGA PBEsol, each self-consistent. A binding energy is the total energy with one core electron taken from one atom, less the ground state's, with the atoms held. The valence electrons relax about the hole. The hole is spherical and has no spin, and the other core electrons are frozen, so there are no multiplets, spin–orbit splittings, satellites or widths. The structures were relaxed beforehand in our DFT code's HSE06. The runs have the one k-point (¼, ¼, ¼). The electron leaves the cell, and the hole's periodic images are removed by this study's own solution of Komsa and Pasquarello's model, with the layers' calculated optical permittivities. That leaves a lone hole at its nearest interface, with the thick layer on each side going on for ever, and with any layer of under 8.5 Å between them as it is. No layer has free carriers. The defect has the lowest form that a search found near its site, from starts that were built by rule or proposed by learned potentials. It's named as it was built, and its bonds show what it became. Only a few of the added and near atoms have a hole. Most near ones were picked for a bond to an added atom or for the largest change of their potential in our DFT code, so they aren't typical. Each charge has the spin that a search for lower electronic states found in our DFT code, and keeps it with the hole. Of the charges that stayed at the defect, those given are up to three that HSE06 has lowest as the Fermi level crosses the gap of amorphous HfO₂, with the one at its top, and the neutral one of a bare O vacancy. None under −4 was tried, and those over +4 only for some impurities and added protons. The defect's own images are removed by that model too, with static permittivities, and its cell is lined up with the clean stack at the far atoms. Each binding energy is calculated as a difference from the same line in a gas, and put on an absolute scale by the measured O 1s at 539.9 eV in H₂O (as given in Huang, J. Chem. Theory Comput., 20, 7990, 2024). A shift uses no measured value. The valence edge of amorphous HfO₂ is its bulk's, at the layer's middle in the clean stack, in each functional's own bands, and a crystal's includes spin–orbit coupling. Its distance from this cell's last filled level is our DFT code's, with r²SCAN's for PBEsol. A measurement from the Fermi level is higher by that level's height over the edge. Against measurements, this study's HSE06 values (r²SCAN's at metals) were off on average by 0.32 eV (28.4%) in 55 shifts of atoms at interfaces or defects (with the right sign in 50 of the 51 of 0.3 eV or more), 0.33 eV (12.1%) in 16 shifts between layers (with the right sign in 16 of the 16 of 0.3 eV or more) and 0.42 eV (42% of a typical shift of 1 eV) in 38 lines counted from another element's or from a metal's Fermi level. Our marks are 25% with nine right signs in ten for each of the first two groups, and 0.5 eV for the third. By those, the first misses. Without GeO₂'s values, whose miss led us to change Ge's PAW file, the first group was 0.29 eV (26.6%) off, and the first misses. 49 more measured values have no calculated one. A measured peak's assignment to a bonding is itself often inferred, and some were measured on another shell, as Ga's and Ge's 3d. Of the shifts in the first two groups, O's 12 were 0.50 eV (32.1%) off. As a test of the frozen core, HSE06's shifts between gas molecules were set against all-electron ΔSCF in PySCF: O 1s was, on average over 15 shifts, 0.02 eV (1%) off. Each value is one atom's, in one small model, and atoms of one bonding differ by a few tenths of an eV in a glass. The core is frozen but for the hole."], "members": [{"member": "a vacancy of O (built at O202), 0.5 Å into the amorphous Al₂O₃ from interface 2: O120, 3.2 Å from the defect's centre, with bonds to two Hf and one Al", "HSE06": -0.69, "r²SCAN": -0.65, "PBEsol": -0.59}, {"member": "a vacancy of O (built at O202), 0.5 Å into the amorphous Al₂O₃ from interface 2: O214, 2.6 Å from the defect's centre, with bonds to three Hf and one Al", "HSE06": -0.21, "r²SCAN": -0.2, "PBEsol": -0.12}, {"member": "a vacancy of O (built at O214), 0.5 Å into the amorphous HfO₂ from interface 2: O111, 6.0 Å from the defect's centre, with bonds to four Hf", "note": "With the defect in charge −2, 8 bonds beyond the defect's own atoms have formed or broken, so the changes include a rearrangement of the stack.", "HSE06": -0.56, "r²SCAN": -0.59, "PBEsol": -0.51}, {"member": "a vacancy of O (built at O214), 0.5 Å into the amorphous HfO₂ from interface 2: O87, 3.8 Å from the defect's centre, with bonds to three Hf", "note": "With the defect in charge −2, 8 bonds beyond the defect's own atoms have formed or broken, so the changes include a rearrangement of the stack.", "HSE06": -1.02, "PBEsol": -0.91}, {"member": "a vacancy of O (built at O114), 5.1 Å into the amorphous HfO₂ from interface 2: O43, 2.6 Å from the defect's centre, with bonds to four Hf", "note": "With the defect in charge −2, 6 bonds beyond the defect's own atoms have formed or broken, so the changes include a rearrangement of the stack.", "HSE06": -0.37, "r²SCAN": -0.33}, {"member": "a vacancy of O (built at O114), 5.1 Å into the amorphous HfO₂ from interface 2: O51, 5.1 Å from the defect's centre, with bonds to three Hf", "note": "With the defect in charge −2, 6 bonds beyond the defect's own atoms have formed or broken, so the changes include a rearrangement of the stack.", "HSE06": -0.35, "r²SCAN": -0.34}]}, {"quantity": "the change that the defect makes in an atom's Hf 4f binding energy, in eV, with the defect in charge +1", "methods_and_checks": ["XPS binding energies by ΔSCF in VASP 6.6.1, with plane waves to 420 eV and PAW potentials, in the screened hybrid HSE06, the meta-GGA r²SCAN and the GGA PBEsol, each self-consistent. A binding energy is the total energy with one core electron taken from one atom, less the ground state's, with the atoms held. The valence electrons relax about the hole. The hole is spherical and has no spin, and the other core electrons are frozen, so there are no multiplets, spin–orbit splittings, satellites or widths. The structures were relaxed beforehand in our DFT code's HSE06. The runs have the one k-point (¼, ¼, ¼). The electron leaves the cell, and the hole's periodic images are removed by this study's own solution of Komsa and Pasquarello's model, with the layers' calculated optical permittivities. That leaves a lone hole at its nearest interface, with the thick layer on each side going on for ever, and with any layer of under 8.5 Å between them as it is. No layer has free carriers. The defect has the lowest form that a search found near its site, from starts that were built by rule or proposed by learned potentials. It's named as it was built, and its bonds show what it became. Only a few of the added and near atoms have a hole. Most near ones were picked for a bond to an added atom or for the largest change of their potential in our DFT code, so they aren't typical. Each charge has the spin that a search for lower electronic states found in our DFT code, and keeps it with the hole. Of the charges that stayed at the defect, those given are up to three that HSE06 has lowest as the Fermi level crosses the gap of amorphous HfO₂, with the one at its top, and the neutral one of a bare O vacancy. None under −4 was tried, and those over +4 only for some impurities and added protons. The defect's own images are removed by that model too, with static permittivities, and its cell is lined up with the clean stack at the far atoms. Each binding energy is calculated as a difference from the same line in a gas. A shift uses no measured value. The valence edge of amorphous HfO₂ is its bulk's, at the layer's middle in the clean stack, in each functional's own bands, and a crystal's includes spin–orbit coupling. Its distance from this cell's last filled level is our DFT code's, with r²SCAN's for PBEsol. A measurement from the Fermi level is higher by that level's height over the edge. Against measurements, this study's HSE06 values (r²SCAN's at metals) were off on average by 0.32 eV (28.4%) in 55 shifts of atoms at interfaces or defects (with the right sign in 50 of the 51 of 0.3 eV or more), 0.33 eV (12.1%) in 16 shifts between layers (with the right sign in 16 of the 16 of 0.3 eV or more) and 0.42 eV (42% of a typical shift of 1 eV) in 38 lines counted from another element's or from a metal's Fermi level. Our marks are 25% with nine right signs in ten for each of the first two groups, and 0.5 eV for the third. By those, the first misses. Without GeO₂'s values, whose miss led us to change Ge's PAW file, the first group was 0.29 eV (26.6%) off, and the first misses. 49 more measured values have no calculated one. A measured peak's assignment to a bonding is itself often inferred, and some were measured on another shell, as Ga's and Ge's 3d. As a test of the frozen core, HSE06's shifts between gas molecules were set against all-electron ΔSCF in PySCF: Hf 4f was, on average over 3 shifts, 0.29 eV (21%) too large. Each value is one atom's, in one small model, and atoms of one bonding differ by a few tenths of an eV in a glass. The core is frozen but for the hole."], "members": [{"member": "a vacancy of O (built at O198), 1.7 Å into the amorphous HfO₂ from interface 2: Hf10, 2.9 Å from the defect's centre, with bonds to seven O", "note": "With the defect in charge +1, the carrier's largest share is on Hf25, to which the missing atom wasn't bonded; 14 bonds beyond the defect's own atoms have formed or broken, so the changes include a rearrangement of the stack. In r²SCAN and PBEsol the hole on Hf10 in charge +1 moves the unpaired electrons among the defect's atoms, which is counted in its screening, though sudden photoemission need not do that.", "r²SCAN": -0.17, "PBEsol": -0.18}, {"member": "a vacancy of O (built at O222), 3.1 Å into the amorphous HfO₂ from interface 2: Hf28, 2.1 Å from the defect's centre, with bonds to six O", "note": "In HSE06, r²SCAN and PBEsol the hole on Hf28 in charge +1 moves the unpaired electrons among the defect's atoms, which is counted in its screening, though sudden photoemission need not do that."}, {"member": "a vacancy of O (built at O222), 3.1 Å into the amorphous HfO₂ from interface 2: Hf35, 2.0 Å from the defect's centre, with bonds to five O", "r²SCAN": 0.19}, {"member": "a vacancy of O (built at O97), 4.1 Å into the amorphous HfO₂ from interface 2: Hf1, 2.3 Å from the defect's centre, with bonds to six O", "note": "With the defect in charge +1, 5 bonds beyond the defect's own atoms have formed or broken, so the changes include a rearrangement of the stack. In HSE06, r²SCAN and PBEsol the hole on Hf1 in charge +1 moves the unpaired electrons among the defect's atoms, which is counted in its screening, though sudden photoemission need not do that. Going by the potential at this atom in our DFT code's HSE06, a cell of twice the area would add -0.12 eV to its line.", "HSE06": -0.6}]}, {"quantity": "the change that the defect makes in an atom's O 1s binding energy, in eV, with the defect in charge +1", "methods_and_checks": ["XPS binding energies by ΔSCF in VASP 6.6.1, with plane waves to 420 eV and PAW potentials, in the screened hybrid HSE06, the meta-GGA r²SCAN and the GGA PBEsol, each self-consistent. A binding energy is the total energy with one core electron taken from one atom, less the ground state's, with the atoms held. The valence electrons relax about the hole. The hole is spherical and has no spin, and the other core electrons are frozen, so there are no multiplets, spin–orbit splittings, satellites or widths. The structures were relaxed beforehand in our DFT code's HSE06. The runs have the one k-point (¼, ¼, ¼). The electron leaves the cell, and the hole's periodic images are removed by this study's own solution of Komsa and Pasquarello's model, with the layers' calculated optical permittivities. That leaves a lone hole at its nearest interface, with the thick layer on each side going on for ever, and with any layer of under 8.5 Å between them as it is. No layer has free carriers. The defect has the lowest form that a search found near its site, from starts that were built by rule or proposed by learned potentials. It's named as it was built, and its bonds show what it became. Only a few of the added and near atoms have a hole. Most near ones were picked for a bond to an added atom or for the largest change of their potential in our DFT code, so they aren't typical. Each charge has the spin that a search for lower electronic states found in our DFT code, and keeps it with the hole. Of the charges that stayed at the defect, those given are up to three that HSE06 has lowest as the Fermi level crosses the gap of amorphous HfO₂, with the one at its top, and the neutral one of a bare O vacancy. None under −4 was tried, and those over +4 only for some impurities and added protons. The defect's own images are removed by that model too, with static permittivities, and its cell is lined up with the clean stack at the far atoms. Each binding energy is calculated as a difference from the same line in a gas, and put on an absolute scale by the measured O 1s at 539.9 eV in H₂O (as given in Huang, J. Chem. Theory Comput., 20, 7990, 2024). A shift uses no measured value. The valence edge of amorphous HfO₂ is its bulk's, at the layer's middle in the clean stack, in each functional's own bands, and a crystal's includes spin–orbit coupling. Its distance from this cell's last filled level is our DFT code's, with r²SCAN's for PBEsol. A measurement from the Fermi level is higher by that level's height over the edge. Against measurements, this study's HSE06 values (r²SCAN's at metals) were off on average by 0.32 eV (28.4%) in 55 shifts of atoms at interfaces or defects (with the right sign in 50 of the 51 of 0.3 eV or more), 0.33 eV (12.1%) in 16 shifts between layers (with the right sign in 16 of the 16 of 0.3 eV or more) and 0.42 eV (42% of a typical shift of 1 eV) in 38 lines counted from another element's or from a metal's Fermi level. Our marks are 25% with nine right signs in ten for each of the first two groups, and 0.5 eV for the third. By those, the first misses. Without GeO₂'s values, whose miss led us to change Ge's PAW file, the first group was 0.29 eV (26.6%) off, and the first misses. 49 more measured values have no calculated one. A measured peak's assignment to a bonding is itself often inferred, and some were measured on another shell, as Ga's and Ge's 3d. Of the shifts in the first two groups, O's 12 were 0.50 eV (32.1%) off. As a test of the frozen core, HSE06's shifts between gas molecules were set against all-electron ΔSCF in PySCF: O 1s was, on average over 15 shifts, 0.02 eV (1%) off. Each value is one atom's, in one small model, and atoms of one bonding differ by a few tenths of an eV in a glass. The core is frozen but for the hole."], "members": [{"member": "a vacancy of O (built at O198), 1.7 Å into the amorphous HfO₂ from interface 2: O111, 5.0 Å from the defect's centre, with bonds to three Hf", "note": "With the defect in charge +1, the carrier's largest share is on Hf25, to which the missing atom wasn't bonded; 14 bonds beyond the defect's own atoms have formed or broken, so the changes include a rearrangement of the stack.", "r²SCAN": 1.06, "PBEsol": 1.0}, {"member": "a vacancy of O (built at O198), 1.7 Å into the amorphous HfO₂ from interface 2: O214, 1.6 Å from the defect's centre, with bonds to two Hf and one Al", "note": "With the defect in charge +1, the carrier's largest share is on Hf25, to which the missing atom wasn't bonded; 14 bonds beyond the defect's own atoms have formed or broken, so the changes include a rearrangement of the stack.", "r²SCAN": -0.23, "PBEsol": -0.2}, {"member": "a vacancy of O (built at O222), 3.1 Å into the amorphous HfO₂ from interface 2: O198, 2.8 Å from the defect's centre, with bonds to two Hf and one Al", "PBEsol": 0.24}, {"member": "a vacancy of O (built at O97), 4.1 Å into the amorphous HfO₂ from interface 2: O42, 1.8 Å from the defect's centre, with bonds to three Hf", "note": "With the defect in charge +1, 5 bonds beyond the defect's own atoms have formed or broken, so the changes include a rearrangement of the stack."}, {"member": "a vacancy of O (built at O97), 4.1 Å into the amorphous HfO₂ from interface 2: O53, 4.5 Å from the defect's centre, with bonds to four Hf", "note": "With the defect in charge +1, 5 bonds beyond the defect's own atoms have formed or broken, so the changes include a rearrangement of the stack."}]}]}